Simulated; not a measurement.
{"formula": "AgSn5", "space_group": "Cmmm", "property": "electric field gradients and quadrupole couplings", "method": {"name": "r²SCAN", "program": "dft", "known_error": "In our tests on 74 crystals, 83 quadrupole couplings of various elements lay typically 10% from the measured ones, and within 25% four times in five, though small ones can be far off."}, "notes": ["The gradients are for atoms at rest. Vzz is the tensor's principal value of largest size. A site's number counts its element's sites in the structure's order.", "Spin–orbit coupling is left out, which can move the gradients at and beside Sn. In our tests it moved some heavy elements' by next to nothing, and Bi's in Bi₂Se₃ by over half.", "The remaining notes are on the crystal's structure and ground state.", "r²SCAN puts grey tin, the reference for Sn, about 0.1 eV per atom too far below white tin, the metal (against the real difference in Mehl et al., arXiv:2010.07168). So a metal's formation energy can be about 0.1 eV too high for each Sn atom, as our fit to measured intermetallics also finds, with a wide scatter. That changes its energy above the hull only where elemental Sn is a competing phase."], "caution": "Some of these results are doubtful; see the notes after them.", "structure": {"cell": {"a": 3.202, "b": 17.732, "c": 5.546}, "sites": [["Ag", "2a", 0, 0, 0], ["Sn", "2c", 0.5, 0, 0.5], ["Sn", "4i", 0, 0.3597, 0], ["Sn", "4j", 0, 0.1707, 0.5]], "relaxed_in": "r²SCAN", "starting_structure": "a calculated one from the Alexandria database"}, "values": {"sites": {"Ag": {"Vzz_1e21_V_per_m2": 3.83, "asymmetry": 0.31, "Vzz_axis": "along c"}, "Sn1": {"Vzz_1e21_V_per_m2": -4.48, "asymmetry": 0.35}, "Sn2": {"Vzz_1e21_V_per_m2": -3.75, "asymmetry": 0.73}, "Sn3": {"Vzz_1e21_V_per_m2": 1.56, "asymmetry": 0.68}}}, "ground_state": {"method": "r²SCAN", "program": "dft", "energy_above_hull_meV_per_atom": 234, "magnetic_order": "none"}, "notes_on_the_results": {"notes": ["By Löwdin's projections, Ag's d orbitals hold 9.80 electrons, and dxy + dx²−y² − (dxz + dyz)/2 − dz² is −0.03, with z along the axis of Vzz. These counts move charge from anions to cations, so they compare only between sites with like neighbours, and to about 0.03 electron. A positive imbalance makes Vzz more positive, but uneven p orbitals, which aren't counted, often outweigh it.", "At Sn1, Sn2 and Sn3, a coarser mesh of k-points may change the gradient by up to a quarter, or by 0.04 × 10²¹ V/m² where it is small."]}, "run_times": {"this_property": ["r²SCAN single point with electric field gradients, 2 runs (6 atoms): 9 s (1,280 k-points) and 16 s (2,500 k-points) on 16 vCPUs (Intel Xeon).", "r²SCAN single point (6 atoms, 756 k-points): 57 s on 4 vCPUs (Intel Xeon).", "Together these used 10 vCPU-minutes."]}}